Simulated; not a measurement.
{"formula": "AgZnGa", "space_group": "P3m1", "property": "relaxed structure and formation energy", "method": {"name": "r²SCAN", "program": "dft", "known_error": "On alloys and other crystals with few anions or none in our tests, it missed measured formation enthalpies by 0.05 eV per atom and volumes by 1.5% on average. Its competing phases and elements may have used any of our builds. Put on one zero, their energies agreed within 0.13 meV per atom in nine of ten, but about one magnetic run in fifty ended in another state."}, "notes": ["A learned potential took the relaxation's first steps, and DFT finished it. No distortion of lower symmetry was looked for, except any that an order of spins or orbitals brings, so the crystal may be unstable against one.", "The hull is built from a list of measured and predicted phases of these elements, in the same method. Most of those were relaxed by a learned potential and then loosely by DFT, which in a few left the potential's cell as it was.", "In our tests the cohesive energies of 22 transition metals missed by 0.4 eV per atom on average, and a compound carries its elements' errors in proportion.", "The states at the Fermi level are averaged over about 0.1 eV.", "The formation energy is relative to fcc Ag, hcp Zn and α-Ga.", "Our list of phases has no other structure of this formula, so none was compared."], "structure": {"cell": {"a": 2.932, "c": 6.547}, "sites": [["Ag", "1a", 0, 0, 0], ["Zn", "1b", "1/3", "2/3", 0.3295], ["Ga", "1c", "2/3", "1/3", 0.656]], "relaxed_in": "r²SCAN", "before_relaxation": {"source": "a calculated one from the Alexandria database", "space_group": "P3m1", "cell": {"a": 2.98, "c": 6.611}, "sites": [["Ag", "1a", 0, 0, 0], ["Zn", "1b", "1/3", "2/3", 0.3282], ["Ga", "1c", "2/3", "1/3", 0.6581]]}}, "values": {"formation_energy_eV_per_atom": 0.036, "energy_above_hull_meV_per_atom": 70, "cohesive_energy_eV_per_atom": 2.36, "band_gap_eV": 0.0, "states_at_fermi_level_per_eV_per_atom": 0.3, "unenhanced_sommerfeld_coefficient_mJ_per_K2_per_mol_of_atoms": 0.7, "density_g_per_cm3": 8.28, "volume_Å3_per_atom": 16.24, "magnetic_order": "none", "dimensions_of_bonding": 3, "is_polar": true, "nearest_neighbours_Å": {"Zn–Ga": 2.73, "Ag–Zn": 2.74}, "neighbours": {"Ag": "3 Zn at 2.74 Å, 3 Ga at 2.82 Å and 6 Ag at 2.93 Å [cuboctahedron]", "Zn": "3 Ga at 2.73 Å, 3 Ag at 2.74 Å and 6 Zn at 2.93 Å [cuboctahedron]", "Ga": "3 Zn at 2.73 Å, 3 Ag at 2.82 Å and 6 Ga at 2.93 Å [cuboctahedron]"}, "lowest_mixture_of_other_formulas": [{"formula": "Ag6Zn7", "space_group": "R-3m", "share_of_atoms": 0.591, "formation_energy_eV_per_atom": -0.052, "structure_is_from": "Alexandria"}, {"formula": "Ga", "share_of_atoms": 0.318}, {"formula": "Ag4ZnGa", "space_group": "Pnma", "share_of_atoms": 0.091, "formation_energy_eV_per_atom": -0.036, "structure_is_from": "Alexandria"}], "energy_above_that_mixture_meV_per_atom": 70}, "notes_on_the_results": {"notes": ["The relaxed crystal is itself among the listed phases, one from Alexandria.", "No lower state came from starting with parallel spins."]}, "run_times": {"relaxation_and_ground_state": ["The learned potential PET-MAD, first guess at the structure, which DFT may not use (3 atoms): 13 s on 4 vCPUs (AMD EPYC).", "r²SCAN single point, 4 runs (3 atoms): from 3 s (864 k-points, light settings) to 9 s (864 k-points, spin-polarised, light settings) on 4 vCPUs, summing to 22 s.", "r²SCAN relaxation, 2 runs (3 atoms): 8 s (882 k-points, 5 steps) and 44 s (4,608 k-points, 6 steps) on 4 vCPUs (Intel Xeon 6975P-C).", "r²SCAN single point with band energies (3 atoms, 1,014 k-points, bands at 449 k-points): 15 s on 4 vCPUs (Intel Xeon 6975P-C).", "Together these used 6.8 vCPU-minutes."]}}